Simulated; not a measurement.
{"formula": "Ta4CoRh", "space_group": "P4/mcc", "property": "relaxed structure and formation energy", "method": {"name": "r²SCAN", "program": "our DFT code", "known_error": "On alloys and other crystals with few anions or none in our tests, it missed measured formation enthalpies by 0.05 eV per atom and volumes by 1.5% on average. Its competing phases and elements may have used any of our builds. Put on one zero, their energies agreed within 0.13 meV per atom in nine of ten, but about one magnetic run in fifty ended in another state."}, "notes": ["A learned potential took the relaxation's first steps, and DFT finished it. No distortion of lower symmetry was looked for, except any that an order of spins or orbitals brings, so the crystal may be unstable against one.", "The values with spin–orbit coupling rest on a further run, with no atom moved. All the others leave it out. In our tests on six compounds, our DFT code and VASP differed by 0.01 eV per atom on average in the coupling's effect on the formation energy.", "The hull is built from a list of measured and predicted phases of these elements, in the same method. Most of those were relaxed by a learned potential and then loosely by DFT, which in a few left the potential's cell as it was.", "In our tests the cohesive energies of 22 transition metals missed by 0.4 eV per atom on average, and a compound carries its elements' errors in proportion.", "The states at the Fermi level are averaged over about 0.1 eV.", "The formation energy is relative to bcc Ta, ferromagnetic fcc Co (lower in r²SCAN than its usual form) and fcc Rh.", "Our list of phases has no other structure of this formula, so none was compared.", "r²SCAN puts the magnetic metals Cr, Fe and Co too low in energy beside many of their compounds, so one that has been made can seem unstable, most of all where that element is among its competing phases. In our tests, the formation energies of CoSb, Co₂P, Zr₂Co, HfCo₂, FeGe, FeSi and Cr₃Si lay about 0.1 to 0.2 eV per atom above measured ones, but those of Pt's alloys with Cr or Fe (CrPt₃, FePt, FePt₃ and Fe₃Pt) lay about as far below."], "structure": {"cell": {"a": 6.181, "c": 5.069}, "sites": [["Ta", "8m", 0.151, 0.3324, 0], ["Co", "2a", 0, 0, 0.25], ["Rh", "2c", 0.5, 0.5, 0.25]], "relaxed_in": "r²SCAN", "before_relaxation": {"source": "a calculated one from the Alexandria database", "space_group": "P4/mcc", "cell": {"a": 6.218, "c": 5.103}, "sites": [["Ta", "8m", 0.1506, 0.333, 0], ["Co", "2a", 0, 0, 0.25], ["Rh", "2c", 0.5, 0.5, 0.25]]}}, "values": {"formation_energy_eV_per_atom": -0.256, "energy_above_hull_meV_per_atom": 55, "cohesive_energy_eV_per_atom": 7.26, "band_gap_eV": 0.0, "states_at_fermi_level_per_eV_per_atom": 0.67, "unenhanced_sommerfeld_coefficient_mJ_per_K2_per_mol_of_atoms": 1.57, "density_g_per_cm3": 15.19, "volume_Å3_per_atom": 16.14, "magnetic_order": "none", "formation_energy_with_spin_orbit_eV_per_atom": -0.267, "band_gap_with_spin_orbit_eV": 0.0, "states_at_fermi_level_with_spin_orbit_per_eV_per_atom": 0.71, "dimensions_of_bonding": 3, "is_polar": false, "nearest_neighbours_Å": {"Co–Co": 2.53, "Rh–Rh": 2.53, "Ta–Co": 2.59}, "neighbours": {"Ta": "2 Co at 2.59 Å, 2 Rh at 2.71 Å and 11 Ta at 2.79 to 3.38 Å", "Co": "2 Co at 2.53 Å and 8 Ta at 2.59 Å", "Rh": "2 Rh at 2.53 Å and 8 Ta at 2.71 Å"}, "lowest_mixture_of_other_formulas": [{"formula": "Ta3Rh", "space_group": "Pm-3n", "share_of_atoms": 0.667, "formation_energy_eV_per_atom": -0.364, "structure_is_by_analogy": true}, {"formula": "TaCo", "space_group": "Pm-3m", "share_of_atoms": 0.333, "formation_energy_eV_per_atom": -0.207, "structure_is_from": "the Materials Project"}], "energy_above_that_mixture_meV_per_atom": 55}, "notes_on_the_results": {"notes": ["No lower state came from starting with parallel or opposed spins."]}, "run_times": {"relaxation_and_ground_state": ["The learned potential PET-OMat, first guess at the structure, which DFT may not use (12 atoms): 8 s on 4 vCPUs (Intel Xeon).", "Our DFT code, r²SCAN single point, 9 runs (12 atoms): from 8 s (200 k-points, light settings) to 35 s (160 k-points, spin-polarised, light settings) on 4 vCPUs (Intel Xeon), summing to 2.8 min.", "Our DFT code, r²SCAN single point, 4 runs (24 atoms, spin-polarised, light settings): from 8 s (80 k-points) to 23 s (100 k-points) on 16 vCPUs, summing to 59 s.", "Our DFT code, r²SCAN relaxation (12 atoms, 180 k-points, 5 steps): 12 s on 16 vCPUs (Intel Xeon).", "Our DFT code, r²SCAN single point with band energies (12 atoms, 250 k-points, bands at 138 k-points): 24 s on 16 vCPUs (Intel Xeon).", "Our DFT code, r²SCAN single point with density of states (12 atoms, 108 k-points, 864-point k-mesh for the density of states): 42 s on 4 vCPUs (Intel Xeon).", "Our DFT code, r²SCAN+SOC single point with density of states (12 atoms, 108 k-points, 864-point k-mesh for the density of states): 31 s on 16 vCPUs (Intel Xeon).", "Together these used 48 vCPU-minutes."]}}